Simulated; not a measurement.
{"formula": "Y3Ni2PdIn3", "space_group": "P-62m", "property": "orbital make-up of the electronic states", "method": {"name": "r²SCAN, with Löwdin's projections of the states", "program": "our DFT code", "known_error": "In our tests on 61 crystals, our DFT code and VASP agreed within 0.05 eV on a centre and 1 point on a share nine times in ten, but another choice of orbitals often changes a share by 10 to 60% of itself, and typically moves a centre by 0.1 eV, or by 0.3 for an early metal's d and 0.7 for a metal's p."}, "notes": ["Our DFT code projects the states on free atoms' orbitals, made orthogonal by Löwdin's method, and our own script averages over energy, so counts and shares are approximate.", "A shell's centre is the mean energy of the middle 80% of its filled states, over all its element's atoms, and its marks are the means around their 10% and 90% points. Its count includes its share of the bonds, so a formally empty shell has one too.", "Energies are from the Fermi level, and states are counted down to −12 eV, or −17 for Y 4d, In 5s and In 5p. A shell may have gaps between its marks, so its centre is a mean and needn't be a level. Weight in a distant band can pull a mark far out, and the centre too.", "Densities of states are of both spins, and are converged to about 5%, except beside narrow peaks and in dips. Those at the Fermi level are averaged over about 0.1 eV, so beside a steep edge they take in its tail.", "The rest of the states lies in shells that aren't named, such as most elements' outer s, or in no orbital, as between the atoms. Most metals' empty p shells aren't projected on, so their neighbours' counts and shares take in part of that weight.", "The d shell of Y is wide enough to take in part of the neighbours' states, so its weight in the filled states and at the Fermi level can be too high.", "These states are calculated without spin–orbit coupling, which would split In 5p."], "structure": {"cell": {"a": 7.505, "c": 3.819}, "sites": [["Y", "3f", 0.4098, 0, 0], ["Ni", "2d", "1/3", "2/3", 0.5], ["Pd", "1a", 0, 0, 0], ["In", "3g", 0.7348, 0, 0.5]], "relaxed_in": "r²SCAN", "starting_structure": "a calculated one from the Open Quantum Materials Database"}, "values": {"filled_shells": {"Y 4d": {"electrons_per_atom": 2.1, "centre_eV": -2.0, "lower_mark_eV": -5.2, "upper_mark_eV": -0.2}, "Ni 3d": {"electrons_per_atom": 8.9, "centre_eV": -1.56, "lower_mark_eV": -2.1, "upper_mark_eV": -0.9}, "Pd 4d": {"electrons_per_atom": 9.3, "centre_eV": -3.32, "lower_mark_eV": -4.4, "upper_mark_eV": -2.1}, "In 5s": {"electrons_per_atom": 1.1, "centre_eV": -5.88, "lower_mark_eV": -7.6, "upper_mark_eV": -2.2}, "In 5p": {"electrons_per_atom": 2.3, "centre_eV": -2.3, "lower_mark_eV": -5.2, "upper_mark_eV": -0.3}}, "states_at_the_fermi_level_per_eV_per_atom": 0.8, "mean_states_per_eV_per_atom_in_ranges_from_the_fermi_level": {"−1.5 to 0 eV": 1.0, "−0.3 to 0 eV": 0.84, "0 to 0.3 eV": 0.56, "0 to 1.5 eV": 0.44}, "shares_at_the_fermi_level_percent": {"Y 4d": 41, "In 5p": 32, "Ni 3d": 14, "Pd 4d": 3, "In 5s": 1, "the rest": 9}, "states_at_the_fermi_level_per_eV_per_atom_of_its_element": {"Y 4d": 0.99, "Ni 3d": 0.5, "Pd 4d": 0.19, "In 5s": 0.025, "In 5p": 0.77}}, "ground_state": {"method": "r²SCAN", "program": "our DFT code", "energy_above_hull_meV_per_atom": 26, "magnetic_order": "none"}, "notes_on_the_results": {"notes": ["Within 1.5 eV of the Fermi level the density of states, per eV and atom and averaged over about 0.1 eV, is highest (2.56) at the lower end of that range. Within 1.5 eV of the Fermi level it is lowest (0.29) at +0.95 eV."]}, "run_times": {"this_property": ["Our DFT code, r²SCAN single point with density of states (9 atoms, 324 k-points, 1,700-point k-mesh for the density of states): 27 s on 16 vCPUs (AMD EPYC)."]}}